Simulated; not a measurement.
{"formula": "HgSe", "space_group": "F-43m", "property": "band gap", "method": {"name": "HSE06, without phonons or spin–orbit coupling, but for the values that name the coupling", "program": "dft", "known_error": "In our tests HSE06 closed several narrow gaps, of up to 0.3 eV, and an optical one of 0.75 eV. A zero can also be false where the real crystal has a lower symmetry."}, "notes": ["The calculation keeps the crystal's symmetry, so it could miss a gap that needs orbitals or charges to order, or atoms to pair.", "The remaining notes are on the crystal's structure and ground state.", "A real form can lie above another if it is made at high pressure or temperature. DFT can also misrank two forms, as r²SCAN puts rutile above anatase, and hcp Co above bcc."], "caution": "The crystal's structure or ground state is in some doubt; see the notes after the results.", "values": {"band_gap_eV": 0.0, "band_gap_with_spin_orbit_eV": 0.0}, "measured": ["Measured: band gap 0.0 eV (zero-gap material)."], "structure": {"cell": {"a": 6.144}, "sites": [["Hg", "4a", 0, 0, 0], ["Se", "4c", 0.25, 0.25, 0.25]], "relaxed_in": "r²SCAN+rVV10", "starting_structure": "a measured one from the Crystallography Open Database"}, "ground_state": {"method": "r²SCAN+rVV10", "program": "dft", "energy_above_hull_meV_per_atom": 24, "band_gap_eV": 0.0, "band_gap_with_spin_orbit_eV": 0.0, "magnetic_order": "none"}, "notes_on_the_results": {"notes": ["The bands touch, cross or nearly do, so any gap is under 0.05 eV.", "The band edges aren't followed once the gap has closed, so how far the bands overlap or have crossed is unknown.", "When HSE06 is made self-consistent with spin–orbit coupling, any gap is still under 0.05 eV.", "The remaining notes are on the crystal's structure and ground state.", "The crystal lies 24 meV per atom above another structure of this formula, one from the Materials Project in space group P3_221.", "The ground state's bands, in r²SCAN+rVV10, touch or overlap only slightly, and that functional can close a real gap."]}, "run_times": {"this_property": ["HSE06 single point (2 atoms, 6×6×6 k-mesh): 4 s on 16 vCPUs (Intel Xeon).", "HSE06+SOC single point (2 atoms, 6×6×6 k-mesh): 25 s on 16 vCPUs (AMD EPYC).", "Together these used 7.7 vCPU-minutes."]}}